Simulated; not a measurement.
{"formula": "Nb11Ru", "space_group": "Immm", "property": "electric field gradients and quadrupole couplings", "method": {"name": "r²SCAN", "program": "dft", "known_error": "In our tests on 74 crystals, 83 quadrupole couplings of various elements lay typically 10% from the measured ones, and within 25% four times in five, though small ones can be far off."}, "notes": ["The gradients are for atoms at rest. Vzz is the tensor's principal value of largest size. A coupling is the size of eQVzz/h, for the isotope's tabulated quadrupole moment Q (Stone, IAEA, INDC(NDS)-0833, 2021). A site's number counts its element's sites in the structure's order."], "caution": "Some of these results are doubtful; see the notes after them.", "structure": {"cell": {"a": 4.67, "b": 6.567, "c": 13.733}, "sites": [["Nb", "2a", 0, 0, 0], ["Nb", "4h", 0, 0.2441, 0.5], ["Nb", "4i", 0, 0, 0.3333], ["Nb", "4j", 0.5, 0, 0.165], ["Nb", "8l", 0, 0.2535, 0.1636], ["Ru", "2d", 0.5, 0, 0.5]], "relaxed_in": "r²SCAN", "starting_structure": "a guess, made by putting other elements into another crystal's structure, and relaxing or resizing it with learned potentials"}, "values": {"sites": {"Nb1": {"Vzz_1e21_V_per_m2": 3.73, "asymmetry": 0.69, "Vzz_axis": "along b", "isotope": "93Nb", "quadrupole_coupling_size_MHz": 28.9, "highest_NQR_line_MHz": 4.62}, "Nb2": {"Vzz_1e21_V_per_m2": -3.04, "asymmetry": 0.26, "Vzz_axis": "along a", "isotope": "93Nb", "quadrupole_coupling_size_MHz": 23.5, "highest_NQR_line_MHz": 3.9}, "Nb3": {"Vzz_1e21_V_per_m2": -1.91, "asymmetry": 0.36, "Vzz_axis": "along b", "isotope": "93Nb", "quadrupole_coupling_size_MHz": 14.8, "highest_NQR_line_MHz": 2.44}, "Nb4": {"Vzz_1e21_V_per_m2": 0.44, "asymmetry": 0.85, "Vzz_axis": "along b", "isotope": "93Nb", "quadrupole_coupling_size_MHz": 3.42, "highest_NQR_line_MHz": 0.535}, "Nb5": {"Vzz_1e21_V_per_m2": -1.73, "asymmetry": 0.09, "Vzz_axis": "along its bonds to Nb and Ru", "isotope": "93Nb", "quadrupole_coupling_size_MHz": 13.4, "highest_NQR_line_MHz": 2.22}, "Ru": {"Vzz_1e21_V_per_m2": null}}}, "ground_state": {"method": "r²SCAN", "program": "dft", "energy_above_hull_meV_per_atom": 6, "magnetic_order": "none"}, "notes_on_the_results": {"notes": ["In 10²¹ V/m², Vzz comes out as +1.18 (asymmetry 0.15) at Ru. That isn't given as a value, since it changes much with the k-points.", "At Nb1, a coarser mesh of k-points changes the gradient by 5%.", "At Nb2, a coarser mesh of k-points changes the gradient by 7%.", "At Nb3, a coarser mesh of k-points changes the gradient by 9%.", "At Nb4, a coarser mesh of k-points changes the gradient by 21%.", "At Nb5, a coarser mesh of k-points changes the gradient by 8%.", "By Löwdin's projections, Nb1's d orbitals hold 4.38 electrons, and dxy + dx²−y² − (dxz + dyz)/2 − dz² is −0.01, with z along the axis of Vzz; Nb2's d orbitals hold 4.29 electrons, and dxy + dx²−y² − (dxz + dyz)/2 − dz² is +0.14, with z along the axis of Vzz; Nb3's d orbitals hold 4.39 electrons, and dxy + dx²−y² − (dxz + dyz)/2 − dz² is 0.00, with z along the axis of Vzz. These counts move charge from anions to cations, so they compare only between sites with like neighbours, and to about 0.03 electron. A positive imbalance makes Vzz more positive, but uneven p orbitals, which aren't counted, often outweigh it.", "Where the asymmetry is near 1, Vzz's sign and axis say little."]}, "run_times": {"this_property": ["r²SCAN single point with electric field gradients, 2 runs (12 atoms): 8 s (432 k-points) and 15 s (960 k-points) on 16 vCPUs (AMD EPYC).", "r²SCAN single point (12 atoms, 432 k-points): 12 s on 16 vCPUs (AMD EPYC).", "Together these used 9.3 vCPU-minutes."]}}